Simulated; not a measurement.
{"title": "H₂O breaking the last Si–N back bond of (*N)SiF₃, on amorphous Si₃N₄ with 4.3 NH₂ and 4.3 NH per nm² (after 2 HF), at site 3", "sort": "cleavage of the last back bond", "process": "chemical etching, by neutral molecules or atoms in a vacuum, with no ions, light or solvent", "equation": "(*N)SiF₃ + H₂O(g) → *NH + SiF₃(OH)(g)", "notation": "A star marks an atom that is bound to the rest of the solid, a dot a dangling bond, and (g) one molecule or atom in the gas.", "surface": "amorphous Si₃N₄ with 4.3 NH₂ and 4.3 NH per nm². On the reacting Si atom, F took the place of NH₂. The surface had already been through (*N)₃SiF + HF(g) → (*N)₂SiF₂ + *NH. Then came (*N)₂SiF₂ + HF(g) → (*N)SiF₃ + *NH. Each earlier step gave the lowest such product that a search found, whatever its barrier. The reacting atom also has a dative bond to *NH₂, which the step's equation leaves out. The values are those of this slab's site 3 alone, and a glass's other sites can differ widely, even with the same formula.", "molecules": ["H₂O, water"], "series": [{"series": "A molecule breaks one of a surface atom's bonds (the proton's relay: none; the surface: amorphous Si₃N₄ with 4.3 NH₂ and 4.3 NH per nm²; the site: 3; the bond: to *N (a back bond); the atom's end groups: F₃; the atom's bonds to the solid: 1; the earlier steps: 2 × HF)", "what_changes": "the etchant", "here": "H₂O"}, {"series": "A molecule breaks one of a surface atom's bonds (the etchant: H₂O; the proton's relay: none; the atom's end groups: F₃; the atom's bonds to the solid: 1; the earlier steps: 2 × HF; the kind of bond: one to the solid)", "what_changes": "the surface and its site", "here": "amorphous Si₃N₄ with 4.3 NH₂ and 4.3 NH per nm²; site 3; (*N)SiF₃; bond to *N (a back bond)"}, {"series": "A molecule breaks one of a surface atom's bonds (the etchant: H₂O; the proton's relay: none; the surface: amorphous Si₃N₄ with 4.3 NH₂ and 4.3 NH per nm²; the site: 3; the atom's end groups at first: F; the kind of bond: one to the solid; the earlier steps' gas: HF)", "what_changes": "the number of earlier steps on that atom", "here": "2, (*N)SiF₃, bond to *N (a back bond)"}], "method": {"slab": "The slab was cut from a glass that learned NEP potentials quenched from the melt, and that r²SCAN+rVV10 relaxed to zero stress. Its lower part is held, and the cut bonds there are capped with H. The learned PET-MAD-S 1.6 annealed both the glass and the slab's top, and r²SCAN+rVV10 then chose among several forms. For this record DFT relaxed all but the 39 held atoms of the slab's 107 (Si₃₁N₄₅H₂₈F₃), in a periodic cell of 10.73 by 10.87 Å at 87° (1.16 nm²) that is 25 Å high. The cell's sides and the held atoms' places were set beforehand, with our DFT code, another plane-wave PAW code.", "dft": "Plane-wave PAW DFT in VASP 6.6.1, with a cutoff of 500 eV, the Γ point alone, Gaussian smearing of 0.01 eV and a dipole correction. Each gas is one molecule in a box, at the same cutoff. The PAW datasets are VASP's F_GW_new, H_GW, N_GW_new, O_GW_new and Si, whose projectors are applied in real space on slabs. Structures were converged on r²SCAN+rVV10's own forces, to 0.03 eV/Å unless a doubt says otherwise, by our optimiser, in which a learned potential only chooses the next point. Each energy is then a single point from a fresh start, with its total moment held at a whole number. Where a closed shell on a slab had orbitals that polarise easily, or a narrow gap, a start with opposed moments was tried too, and a triplet if that won, if the gap was narrow or, in r²SCAN+rVV10, if one atom had filled and empty levels close together. A molecule with a small gap was tried at other total moments. Other methods began from r²SCAN+rVV10's moments, and on a slab kept an open shell's total. The lowest state is given, and that search can miss a lower one. The values in HSE06-D3(BJ), rev-vdW-DF2 and RPBE are such single points on r²SCAN+rVV10's structures, and not those methods' own minima or saddles. RPBE has no dispersion term, so can put a state that dispersion binds, as it does a large adsorbed molecule, far too high. Short launches in RPBE start each run, seed its spins, and print the charges of r²SCAN+rVV10's orbitals, which they then hold still. Their energies and forces, of which VASP can warn, aren't used. HSE06's exact exchange is on VASP's coarser grid (PRECFOCK = Fast), which by an estimate puts about 1% of such cases off by 0.02 to 0.05 eV, or over 10% of a small value.", "search": "Paths were searched with the potential PET-MAD (PET-MAD-S 1.6, learned from r²SCAN without spin), with D3(BJ) added. From 1 choice of reacting atoms it relaxed 157 poses with the bonds half made, tried to climb from 7 of them to saddles, and drove the bonds from 16 other starts, and found 23 paths, repeats included. 3 of the lowest paths were then tried in DFT. The record gives one that runs downhill from the gas if there is one, and otherwise the lowest, preferring those without side reactions. Each saddle has a negative curvature in DFT, and was followed down on both sides. A lower path, or another reaction altogether, may exist. Any barrier between the gas and the path's start wasn't searched for in DFT. Beside those counts, a second search from 23 new starts, with another learned potential, offered DFT one further path. The path that is given came from it. The lowest product was also sought by a second search, from new starts. Adsorbed forms were then sought again, by 113 relaxations on PET-MAD, this time also keeping those in which a proton passes to a base. DFT relaxed none of the new forms.", "clusters": "A value “on a cluster” is the slab's in HSE06-D3(BJ), plus the named method's less HSE06-D3(BJ)'s on H9F3N2OSi3, which is cut from each structure around the reacting atoms, with H on its 5 cut bonds. A gas is its own cluster. Those runs are PySCF's, all-electron and scalar-relativistic (X2C), with density fitting and no counterpoise correction. The functionals are in x2c-TZVPPall with added diffuse functions, and the VV10 and rVV10 terms are evaluated on densities that were converged without them. CCSD(T) is on restricted Hartree–Fock orbitals in x2c-TZVPPall, with a frozen core, and without the empty natural orbitals that MP2 and HSE06 hardly fill. MP2 adds those orbitals and the step to x2c-QZVPPall with diffuse functions, without extrapolating. Whatever the cluster leaves out, such as most of a molecule's binding by dispersion, stays the hybrid's. As a test of the cut, the change from r²SCAN+rVV10 to HSE06-D3(BJ) in the barrier differs by 0.04 eV between cluster and slab, or 4% of that value. In six steps of deposition, ωB97M-V's values on a cluster lay a mean 0.07 eV (6%) from its values on the whole slab in our DFT code, mostly binding more, and 0.19 eV (25%) for one adsorption.", "zero_point_terms": "They are harmonic, from the vibrations of 13 atoms at and around the reacting bonds, with all the others held. DFT's are from central differences of 0.03 Å, which soften the turning of an X–H, so that a free H₂'s or HF's reads up to about 200i cm⁻¹. "}, "known_errors": ["Where 17 saddles from the same search were set against experiments, mostly for small molecules on silicon and metals, r²SCAN+rVV10's energy from the gas was off by 0.38 eV on average (70% of their mean size), and too low in 16. Against seven measured activation energies of eliminations from silanes, halodisilanes and germanes in the gas, r²SCAN+rVV10 with zero-point terms was off by 0.18 eV on average (8%), and missed our mark on the changes between like reactions (0.28 eV off, or about 100% of their mean size). On those molecules ωB97M-V (7%) and CCSD(T) (5%) met our marks. The highest step of one atom's removal didn't predict the measured activation energies of eight whole etches of Si and SiO₂, and missed our mark. Three of those, all by halogens or their atoms, had a stage for which no path to a stable product was found, and the other five were off by 0.8 eV on average (about 80%). These checks, and any counts of repeated searches, are from calculations in our DFT code, another code. The quickest 26 of 28 steps that were searched afresh in both codes had the same sort of outcome, though in one a search found only a part of the path. Their r²SCAN+rVV10 barriers and other energies differed by a mean 0.018 eV (under 2%), and by at most 0.05 eV but for two reaction energies (0.13 and 0.28 eV), whose searches probably found different products. The other 2 weren't compared.", "In a random 44 steps with a whole barrier, a harder search from another seed moved that by a mean 0.04 eV (3%), and lowered no highest saddle by over 0.05 eV, but in two it found only a barrier 0.3 or 0.5 eV (5 or 48%) higher. Of eight with a partial or stray path, it lowered one by 1.05 eV (75% of those barriers' mean). Of 11 with no barrier, it gave a saddle in one. ", "Energies are electronic ones, extrapolated to no smearing, with no zero-point, thermal or entropy terms and no spin–orbit coupling. They hold for this slab and coverage, and the slab's size wasn't varied for this case.", "A lower adsorbed form may still lie nearby. ", "A surface that earlier steps prepared may not be in its lowest form. "], "doubts": ["This is one patch of 1.2 nm² of one glass, whose sites differ from each other and from other patches'. Its top has tetrahedra that share an edge, which may be unusually reactive."], "reacting_bonds": {"mechanism_searched": "The reacting Si atom gains OH, and the N atom from which it parts gains H.", "site_and_mechanism": "directly", "bonds_to_form": ["Si63–O108", "N66–H109"], "bonds_to_break": ["O108–H109", "Si63–N66"], "bonds_free_to_break_or_stay": ["Si63–N100"]}, "outcome": "One saddle was found on the path.", "values": [{"quantity": "barrier", "definition": "The energy of the saddle less that of the path's start.", "eV": {"r²SCAN+rVV10": 1.15, "CCSD(T) on a cluster": 1.33, "HSE06-D3(BJ)": 1.24, "rev-vdW-DF2": 1.14, "RPBE": 1.39, "ωB97M-V on a cluster": 1.29}, "agreement": "The slab's 3 methods with dispersion span 0.10 eV, or 9% of r²SCAN+rVV10's value.", "zero_point_term_to_add_eV": {"r²SCAN+rVV10": -0.06}}, {"quantity": "saddle's energy from the gas", "definition": "The energy of the saddle less that of the reactants apart. It's negative where the saddle lies below the gas's level.", "eV": {"r²SCAN+rVV10": 0.69, "CCSD(T) on a cluster": 0.94, "HSE06-D3(BJ)": 0.83, "rev-vdW-DF2": 0.73, "RPBE": 1.32, "ωB97M-V on a cluster": 0.89}, "agreement": "The slab's 3 methods with dispersion agree on the sign, and span 0.14 eV, or 20% of r²SCAN+rVV10's value. RPBE, without dispersion, has the same sign as r²SCAN+rVV10.", "zero_point_term_to_add_eV": {"r²SCAN+rVV10": 0.02}}, {"quantity": "reverse barrier", "definition": "The energy of the saddle less that of the path's end.", "eV": {"r²SCAN+rVV10": 1.51, "CCSD(T) on a cluster": 1.74, "HSE06-D3(BJ)": 1.56, "rev-vdW-DF2": 1.47, "RPBE": 2.16, "ωB97M-V on a cluster": 1.66}, "agreement": "The slab's 3 methods with dispersion span 0.09 eV, or 6% of r²SCAN+rVV10's value.", "zero_point_term_to_add_eV": {"r²SCAN+rVV10": -0.03}}, {"quantity": "adsorption energy", "definition": "The energy of the path's start less that of the reactants apart. It's negative where the gas binds, before it reacts. Only places near the reacting sites were searched.", "eV": {"r²SCAN+rVV10": -0.46, "CCSD(T) on a cluster": -0.39, "HSE06-D3(BJ)": -0.42, "rev-vdW-DF2": -0.41, "RPBE": -0.07, "ωB97M-V on a cluster": -0.4}, "agreement": "The slab's 3 methods with dispersion agree on the sign, and span 0.05 eV, or 11% of r²SCAN+rVV10's value. RPBE, without dispersion, has the same sign as r²SCAN+rVV10.", "zero_point_term_to_add_eV": {"r²SCAN+rVV10": 0.08}}, {"quantity": "reaction energy", "definition": "The energy of the products apart less that of the reactants apart. It's negative where the step releases energy. The surface after was relaxed from this path's end, and may not be in its lowest form.", "eV": {"r²SCAN+rVV10": -0.15, "CCSD(T) on a cluster": -0.15, "HSE06-D3(BJ)": -0.03, "rev-vdW-DF2": -0.12, "RPBE": -0.73, "ωB97M-V on a cluster": -0.06}, "agreement": "The slab's 3 methods with dispersion agree on the sign, and span 0.12 eV, or 80% of r²SCAN+rVV10's value. RPBE, without dispersion, has the same sign as r²SCAN+rVV10.", "zero_point_term_to_add_eV": {"r²SCAN+rVV10": 0.03}}, {"quantity": "reaction energy before anything leaves", "definition": "The energy of the path's end less that of the reactants apart.", "eV": {"r²SCAN+rVV10": -0.82, "CCSD(T) on a cluster": -0.8, "HSE06-D3(BJ)": -0.74, "rev-vdW-DF2": -0.74, "RPBE": -0.84, "ωB97M-V on a cluster": -0.77}, "agreement": "The slab's 3 methods with dispersion agree on the sign, and span 0.08 eV, or 10% of r²SCAN+rVV10's value. RPBE, without dispersion, has the same sign as r²SCAN+rVV10.", "zero_point_term_to_add_eV": {"r²SCAN+rVV10": 0.05}}, {"quantity": "desorption energy of what leaves", "definition": "The energy of the products apart less that of the path's end. It includes the surface's relaxation afterwards, and no barrier to it was searched for.", "eV": {"r²SCAN+rVV10": 0.68, "CCSD(T) on a cluster": 0.65, "HSE06-D3(BJ)": 0.7, "rev-vdW-DF2": 0.62, "RPBE": 0.1, "ωB97M-V on a cluster": 0.71}, "agreement": "The slab's 3 methods with dispersion agree on the sign, and span 0.08 eV, or 12% of r²SCAN+rVV10's value. RPBE, without dispersion, has the same sign as r²SCAN+rVV10.", "zero_point_term_to_add_eV": {"r²SCAN+rVV10": -0.02}}], "rate_constants": {"about": "log₁₀ of rates in s⁻¹ over one saddle at one site, by harmonic transition-state theory. Each takes its method's energies, and r²SCAN+rVV10's quantum vibrations of the atoms that the zero-point terms cover, with those under 50 cm⁻¹ raised to that. The spread is that of the methods with dispersion. It isn't the whole error, since tunnelling, other paths, anharmonic motion and the other atoms' entropy are left out. None is given where a barrier is too low for the theory, or from a molecule that the method binds by under 3kT. They haven't been checked against measurements, and aren't rates of growth or etching.", "tables": [{"of": "From the gas over the saddle. It's for a free site and an ideal gas at 1 Torr, and holds while adsorbed molecules mostly desorb again. None is given where they would mostly fill the site.", "rates": [{"celsius": 25, "log10_per_second": {"r²SCAN+rVV10": -10.1, "CCSD(T) on a cluster": -14.4, "HSE06-D3(BJ)": -12.4, "rev-vdW-DF2": -10.8, "RPBE": -20.8, "ωB97M-V on a cluster": -13.5}, "spread_in_decades": 4.3}, {"celsius": 250, "log10_per_second": {"r²SCAN+rVV10": -5.2, "CCSD(T) on a cluster": -7.7, "HSE06-D3(BJ)": -6.6, "rev-vdW-DF2": -5.7, "RPBE": -11.4, "ωB97M-V on a cluster": -7.2}, "spread_in_decades": 2.5}, {"celsius": 600, "log10_per_second": {"r²SCAN+rVV10": -2.5, "CCSD(T) on a cluster": -4.0, "HSE06-D3(BJ)": -3.3, "rev-vdW-DF2": -2.8, "RPBE": -6.2, "ωB97M-V on a cluster": -3.7}, "spread_in_decades": 1.5}]}, {"of": "From the path's start over the saddle. The molecule can desorb instead, so this doesn't rank gases by how readily they react.", "rates": [{"celsius": 25, "log10_per_second": {"r²SCAN+rVV10": -7.1, "CCSD(T) on a cluster": -10.1, "HSE06-D3(BJ)": -8.6, "rev-vdW-DF2": -6.9, "RPBE": null, "ωB97M-V on a cluster": -9.4}, "spread_in_decades": 3.2}, {"celsius": 250, "log10_per_second": {"r²SCAN+rVV10": 0.6, "CCSD(T) on a cluster": -1.1, "HSE06-D3(BJ)": -0.3, "rev-vdW-DF2": 0.7, "RPBE": null, "ωB97M-V on a cluster": -0.8}, "spread_in_decades": 1.8}, {"celsius": 600, "log10_per_second": {"r²SCAN+rVV10": 4.6, "CCSD(T) on a cluster": 3.6, "HSE06-D3(BJ)": 4.1, "rev-vdW-DF2": 4.7, "RPBE": null, "ωB97M-V on a cluster": 3.8}, "spread_in_decades": 1.1}]}, {"of": "Backwards from the path's end over the saddle. The molecule can desorb instead, so this doesn't rank gases by how readily they react.", "rates": [{"celsius": 25, "log10_per_second": {"r²SCAN+rVV10": -14.0, "CCSD(T) on a cluster": -17.8, "HSE06-D3(BJ)": -14.8, "rev-vdW-DF2": -13.3, "RPBE": -24.9, "ωB97M-V on a cluster": -16.4}, "spread_in_decades": 4.5}, {"celsius": 250, "log10_per_second": {"r²SCAN+rVV10": -3.4, "CCSD(T) on a cluster": -5.6, "HSE06-D3(BJ)": -3.9, "rev-vdW-DF2": -3.0, "RPBE": null, "ωB97M-V on a cluster": -4.8}, "spread_in_decades": 2.6}, {"celsius": 600, "log10_per_second": {"r²SCAN+rVV10": 2.3, "CCSD(T) on a cluster": 0.9, "HSE06-D3(BJ)": 2.0, "rev-vdW-DF2": 2.5, "RPBE": null, "ωB97M-V on a cluster": 1.4}, "spread_in_decades": 1.6}]}]}, "notes": ["Where two minima follow each other on the path, the saddle between them wasn't located. They can differ in conformation or in bonding.", "A separate search over sites and conformers found no product of this equation alone that lies more than 0.05 eV below this path's."], "states": {"about": "All of these are r²SCAN+rVV10's, unless a key names another method. An atom's number is its place in the cell, and a bonded neighbour is any atom within about 1.3 times the sum of the covalent radii, which at a saddle can be a mere contact. Energies count from the surface before the step, with any arriving gas far away. An imaginary wavenumber is from DFT's curvature along a direction that the optimiser's model gave, so its size is roughly a lower limit. Stiff vibrations are the harmonic ones above 1300 cm⁻¹, of the atoms around the reacting bonds alone. A slab's gap and edges are those of the whole thin slab at its k-points, surface states and underside included, so they aren't the material's own. Where a molecule has no bound empty level, its LUMO is a state of its box. The dipole is the whole cell's, and is positive where its positive end is on top. Bader's charges are from VASP's smooth valence density, in basins that critic2 found, and in tests lay up to 0.23 e from those of our DFT code (about 6% of Si's, and 10% of H's). ", "in_order": [{"state": "the surface before the step", "is": "a minimum", "lengths_Å": {"Si63–N66": 1.73, "Si63–N100": 2.15}, "stiff_vibrations_per_cm": [1554, 3491, 3578], "bonded_neighbours_Å": {"Si63": "F104 1.61, F106 1.61, F103 1.63, N66 1.73, N100 2.15", "N66": "Si63 1.73, Si71 1.74, Si51 1.75", "N100": "H101 1.01, H102 1.01, Si71 1.76, Si63 2.15"}, "bader_charges_e": {"Si63": 3.23, "N66": -2.31, "N100": -1.71}, "gap_eV": {"r²SCAN+rVV10": 3.96, "HSE06-D3(BJ)": 4.64}, "band_edges_from_the_vacuum_eV": {"r²SCAN+rVV10": {"highest_filled": -4.94, "lowest_empty": -0.98}, "HSE06-D3(BJ)": {"highest_filled": -5.59, "lowest_empty": -0.95}}, "dipole_e_Å": 0.22, "angles_deg": {"Si63–N100–Si71": 86}}, {"state": "the arriving gas", "is": "a molecule of H₂O", "lengths_Å": {"O108–H109": 0.96}, "stiff_vibrations_per_cm": [1629, 3778, 3882], "bonded_neighbours_Å": {"O108": "H109 0.96, H110 0.96", "H109": "O108 0.96"}, "bader_charges_e": {"O108": -1.25, "H109": 0.62}, "homo_lumo_gap_eV": {"r²SCAN+rVV10": 7.19, "HSE06-D3(BJ)": 7.95}}, {"state": "the path's start", "is": "a minimum", "energy_eV": -0.46, "lengths_Å": {"Si63–O108": 4.26, "N66–H109": 3.67, "O108–H109": 0.97, "Si63–N66": 1.73, "Si63–N100": 2.13}, "stiff_vibrations_per_cm": [1557, 1650, 3480, 3564, 3587, 3814], "bonded_neighbours_Å": {"Si63": "F106 1.61, F104 1.62, F103 1.63, N66 1.73, N100 2.13", "N66": "Si63 1.73, Si71 1.73, Si51 1.75", "N100": "H101 1.01, H102 1.01, Si71 1.77, Si63 2.13", "O108": "H110 0.96, H109 0.97", "H109": "O108 0.97"}, "bader_charges_e": {"Si63": 3.23, "N66": -2.31, "N100": -1.69, "O108": -1.32, "H109": 0.65, "sum over the atoms from the gas": -0.03}, "gap_eV": {"r²SCAN+rVV10": 3.97, "HSE06-D3(BJ)": 4.69}, "dipole_e_Å": 0.11}, {"state": "the saddle", "is": "a saddle", "energy_eV": 0.69, "lengths_Å": {"Si63–O108": 1.88, "N66–H109": 1.38, "O108–H109": 1.18, "Si63–N66": 2.03, "Si63–N100": 2.02}, "angles_deg": {"H109–O108–Si63": 76, "N66–Si63–O108": 76, "N100–Si63–O108": 87, "O108–H109–N66": 140, "Si63–N66–H109": 68}, "imaginary_wavenumber_per_cm": 980, "stiff_vibrations_per_cm": [1455, 1573, 1793, 3402, 3524, 3798], "bonded_neighbours_Å": {"Si63": "F104 1.62, F103 1.63, F106 1.64, O108 1.88, N100 2.02, N66 2.03", "N66": "Si71 1.72, Si51 1.75, Si63 2.03", "N100": "H102 1.02, H101 1.02, Si71 1.80, Si63 2.02", "O108": "H110 0.96, H109 1.18, Si63 1.88", "H109": "O108 1.18"}, "bader_charges_e": {"Si63": 3.25, "N66": -2.18, "N100": -1.72, "O108": -1.35, "H109": 0.56}, "gap_eV": {"r²SCAN+rVV10": 3.93, "HSE06-D3(BJ)": 4.6}, "dipole_e_Å": 0.12}, {"state": "intermediate 1", "is": "a minimum", "energy_eV": -0.75, "lengths_Å": {"Si63–O108": 1.63, "N66–H109": 1.02, "O108–H109": 3.0, "Si63–N66": 3.49, "Si63–N100": 2.22}, "stiff_vibrations_per_cm": [1579, 3437, 3500, 3517, 3530], "bonded_neighbours_Å": {"Si63": "F104 1.59, F103 1.61, F106 1.62, O108 1.63, N100 2.22", "N66": "H109 1.02, Si71 1.71, Si51 1.73", "N100": "H101 1.02, H102 1.02, Si71 1.77, Si63 2.22", "O108": "H110 0.97, Si63 1.63", "H109": "N66 1.02"}, "bader_charges_e": {"Si63": 3.25, "N66": -2.02, "N100": -1.66, "O108": -1.47, "H109": 0.48}, "gap_eV": {"r²SCAN+rVV10": 4.02, "HSE06-D3(BJ)": 4.8}, "dipole_e_Å": -0.41}, {"state": "the path's end", "is": "a minimum", "energy_eV": -0.82, "lengths_Å": {"Si63–O108": 1.59, "N66–H109": 1.02, "O108–H109": 3.68, "Si63–N66": 4.15, "Si63–N100": 3.11}, "stiff_vibrations_per_cm": [1575, 2899, 3437, 3506, 3604], "bonded_neighbours_Å": {"Si63": "F104 1.57, F103 1.58, F106 1.59, O108 1.59", "N66": "H109 1.02, Si71 1.73, Si51 1.74", "N100": "H101 1.01, H102 1.01, Si71 1.72", "O108": "H110 1.01, Si63 1.59", "H109": "N66 1.02"}, "bader_charges_e": {"Si63": 3.27, "N66": -1.98, "N100": -1.64, "O108": -1.51, "H109": 0.45}, "gap_eV": {"r²SCAN+rVV10": 3.96, "HSE06-D3(BJ)": 4.66}, "dipole_e_Å": -0.11}, {"state": "the surface after the step", "is": "a minimum", "lengths_Å": {"N66–H109": 1.02}, "stiff_vibrations_per_cm": [1572, 3441, 3493, 3576], "bonded_neighbours_Å": {"N66": "H109 1.02, Si71 1.71, Si51 1.73", "N100": "H102 1.01, H101 1.01, Si71 1.72", "H109": "N66 1.02"}, "bader_charges_e": {"N66": -1.99, "N100": -1.61, "H109": 0.44}, "gap_eV": {"r²SCAN+rVV10": 3.87, "HSE06-D3(BJ)": 4.46}, "band_edges_from_the_vacuum_eV": {"r²SCAN+rVV10": {"highest_filled": -4.65, "lowest_empty": -0.78}, "HSE06-D3(BJ)": {"highest_filled": -5.3, "lowest_empty": -0.84}}, "dipole_e_Å": 0.4}, {"state": "the leaving gas", "is": "a molecule of SiHOF₃", "lengths_Å": {"Si63–O108": 1.6}, "stiff_vibrations_per_cm": [3875], "bonded_neighbours_Å": {"Si63": "F104 1.56, F103 1.57, F106 1.57, O108 1.60", "O108": "H110 0.96, Si63 1.60"}, "bader_charges_e": {"Si63": 3.28, "O108": -1.45}, "homo_lumo_gap_eV": {"r²SCAN+rVV10": 8.54, "HSE06-D3(BJ)": 9.34}}]}, "structures": {"about": "Positions in Å of the reacting groups and the atoms that hold them, with the vacuum along +z. The minima and saddles are r²SCAN+rVV10's. The slab is periodic in its plane, so two bonded atoms may be printed a cell apart.", "the path's start": "Si51 3.64 2.46 11.67; Si63 2.36 3.39 14.38; N66 2.35 2.58 12.85; Si71 1.26 1.28 13.19; N100 0.98 1.84 14.84; H101 0.04 2.13 15.07; H102 1.33 1.21 15.56; F103 3.42 4.60 14.08; F104 3.25 2.76 15.58; F106 1.16 4.37 14.80; O108 4.61 -0.11 15.33; H109 3.72 -0.11 14.94; H110 4.73 0.80 15.62", "the saddle": "Si51 3.65 2.46 11.67; Si63 2.20 3.50 14.70; N66 2.44 2.53 12.93; Si71 1.27 1.30 13.19; N100 0.93 1.93 14.84; H101 -0.03 2.26 14.92; H102 1.10 1.28 15.60; F103 3.36 4.58 14.34; F104 2.04 3.79 16.29; F106 0.95 4.43 14.21; O108 3.58 2.26 15.03; H109 3.28 2.05 13.91; H110 3.39 1.50 15.59", "the path's end": "Si51 3.60 2.45 11.67; Si63 3.55 1.45 16.58; N66 2.28 2.58 12.79; Si71 1.23 1.31 13.29; N100 0.89 1.49 14.97; H101 0.27 2.22 15.29; H102 0.64 0.62 15.43; F103 4.84 1.51 17.48; F104 2.34 1.60 17.57; F106 3.62 2.78 15.71; O108 3.62 0.12 15.72; H109 2.67 3.00 13.64; H110 3.06 0.01 14.90"}, "run_times": ["search for the lowest product with the learned potential PET-MAD and D3(BJ), 3 runs (105 to 110 atoms): 641 to 734 s each on 16 vCPUs (AMD EPYC).", "relaxations with the learned potential PET-MAD and D3(BJ) (107 atoms): 629 s on 8 vCPUs (AMD EPYC).", "search for the step's paths with the learned potential PET-MAD and D3(BJ) (110 atoms): 2,744 s on 16 vCPUs (AMD EPYC).", "starts for a second search with the learned potential PET-MAD and D3(BJ) (110 atoms): 463 s on 8 vCPUs (AMD EPYC).", "searches for saddles and their ends with a learned potential, and not DFT (110 atoms): 38 s on one shared H100.", "single points on a second search's paths with the learned potential PET-MAD and D3(BJ) (110 atoms): 218 s on 4 vCPUs (AMD EPYC).", "first guesses at the step's saddles with the learned potential PET-MAD and D3(BJ) (110 atoms): 472 s on 16 vCPUs (AMD EPYC).", "relaxations with a learned potential, and not DFT (104 atoms): 17 s on one shared H100.", "checks of the proposed structures with the learned potential PET-MAD and D3(BJ) (110 atoms): 58 s on 8 vCPUs (AMD EPYC).", "search for adsorbed complexes with the learned potential PET-MAD and D3(BJ) (110 atoms): 844 s on 16 vCPUs (AMD EPYC).", "single points of a molecule or a capped cluster in HSE06-D3(BJ), ωB97M-V, r²SCAN+rVV10, in a triple-zeta basis, in PySCF, 8 runs (3 to 18 atoms): 12 to 140 s each on 8 vCPUs (AMD EPYC, Intel Xeon).", "CCSD(T) of a molecule or a capped cluster in a triple-zeta basis, with MP2 in a quadruple-zeta one, in PySCF, 5 runs (15 to 18 atoms): 356 to 984 s each on 16 vCPUs (AMD EPYC).", "CCSD(T) of a molecule or a capped cluster in a triple-zeta basis, with MP2 in a quadruple-zeta one, in PySCF, 3 runs (3 to 12 atoms): 6 to 42 s each on 8 vCPUs (AMD EPYC, Intel Xeon)."]}